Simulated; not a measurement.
{"formula": "TlHoSe2", "space_group": "R-3m", "property": "refractive index and optical absorption", "method": {"name": "r²SCAN+rVV10 by independent particles, moved to HSE06's gap, without excitons, local fields, phonons or spin–orbit coupling", "program": "our DFT code"}, "notes": ["The 4f electrons of Ho are held in the core, so every transition from or to them is missing, and the real crystal can absorb light below these onsets.", "The onsets share the error of HSE06's gap. In our tests on six semiconductors with 4f electrons in the core, HSE06's gap was narrower than the measured one, mostly an edge of absorption, by 0.35 eV on average and by up to 0.6.", "Coordinates of k are in the reciprocal axes of the conventional cell.", "The remaining notes are on the crystal's structure and ground state.", "Ho is calculated as trivalent, with its 4f electrons held in the core, so their moment and levels are left out. Its PAW file is pslibrary's, regenerated with an added f projector that was set by agreement with VASP.", "The gap in r²SCAN+rVV10 is typically 20 to 30% too narrow, by our tests.", "With spin–orbit coupling a gap in r²SCAN+rVV10 is usually too narrow, so it needn't be nearer the real one than the gap without.", "The ground state's values with spin–orbit coupling are our DFT code's without it, plus the changes that VASP finds in r²SCAN, since our DFT code can't add it with our PAW files that hold 4f electrons in the core."], "caution": "Some of these results are doubtful; see the notes after them.", "values": {"refractive_index_at_long_wavelengths": 2.76, "electronic_permittivity": 7.59, "refractive_index_at_589_nm": 3.02, "refractive_index_at_589_nm_by_polarisation": {"across c": 2.97, "along c": 3.11}, "birefringence_at_long_wavelengths": 0.107, "birefringence_at_589_nm": 0.14, "abbe_number": null, "onset_of_direct_absorption_at_1_per_μm_eV": 2.83, "onset_above_band_gap_eV": 1.16, "onset_of_direct_absorption_at_10_per_μm_eV": 3.33, "direct_absorption_at_589_nm_per_μm": 0, "efficiency_of_an_ideal_solar_cell_0.5_μm_thick_by_direct_absorption_percent": 4.0}, "structure": {"cell": {"a": 4.108, "c": 23.094}, "sites": [["Tl", "3a", 0, 0, 0], ["Ho", "3b", 0, 0, 0.5], ["Se", "6c", 0, 0, 0.2349]], "relaxed_in": "r²SCAN+rVV10", "starting_structure": "a calculated one from the Materials Project"}, "ground_state": {"method": "r²SCAN+rVV10", "program": "our DFT code", "energy_above_hull_meV_per_atom": 0, "magnetic_order_without_4f_moments": "none"}, "notes_on_the_results": {"notes": ["Every transition is moved up by 0.19 eV, which makes the least direct gap 2.54 eV, as in HSE06. The band gap in HSE06 is 1.67 eV, and without phonons nothing is absorbed between the two.", "The transition across r²SCAN+rVV10's least direct gap, at the zone-boundary point k = (0, 0, 1.5), is allowed: its Kane energy 2|p|²/m is 1.13 eV, as a mean over polarisations (0.00 across c and 3.4 along c).", "The polarisations' onsets lie close together: their spread, from where one reaches 1 per μm to where all do, is 0.07 eV.", "Up to 10 eV, the mean ε₂, smoothed, has peaks of 15 at 3.9 eV, 16 at 4.5 eV and 3.5 at 7.9 eV.", "The mean index rises by 0.2565 from 656 to 486 nm, for an Abbe number of 7.9, which doesn't count, since the crystal absorbs at or near those wavelengths.", "Sunlight (AM1.5G) offers 23.3 mA/cm² above the band gap of 1.67 eV, of which a film 500 nm thick on a mirror, with no reflection at its front, absorbs 3.3 by direct transitions. With only the radiative loss of a perfect absorber with that gap, a film's efficiency would be 4.0%. With so indirect a gap a real film also absorbs with a phonon's help, as silicon does, and could be far more efficient.", "Spin–orbit coupling, which is left out, narrows the least direct gap by an estimated 0.16 eV, and may move the onsets by as much.", "The remaining notes are on the crystal's structure and ground state.", "The ground state's band edges weren't searched for again with spin–orbit coupling, so its gap with that may be too wide."], "on_the_method": {"known_error": "We have no test with 4f electrons held in the core, and in our tests on 54 other crystals with direct gaps over 1.2 eV, it missed the refractive index measured below the gap by 3% on average."}}, "run_times": {"this_property": ["Our DFT code, HSE06 single point with band energies (4 atoms, 196 k-points, bands at 5 k-points): 67 s on 16 vCPUs (AMD EPYC).", "Our DFT code, r²SCAN+rVV10 single point with independent-particle optics, 2 runs (4 atoms, 196 k-points): 10 s (1 k-point for the optics, 14 empty bands) and 3.1 min (26 empty bands) on 4 vCPUs (AMD EPYC).", "Together these used 31 vCPU-minutes."]}}